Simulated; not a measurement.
{"formula": "LiCuF4", "space_group": "C2/m", "property": "relaxed structure and formation energy", "method": {"name": "r²SCAN", "program": "dft", "known_error": "On oxides and halides in our tests, it missed measured formation enthalpies by 0.07 eV per atom and volumes by 1% on average. Its competing phases and elements may have used any of our builds. Put on one zero, their energies agreed within 0.13 meV per atom in nine of ten, but about one magnetic run in fifty ended in another state."}, "notes": ["A learned potential took the relaxation's first steps, and DFT finished it. No distortion of lower symmetry was looked for, except any that an order of spins or orbitals brings, so the crystal may be unstable against one.", "The hull is built from a list of measured and predicted phases of these elements, in the same method. Most of those were relaxed by a learned potential and then loosely by DFT, which in a few left the potential's cell as it was.", "In our tests the cohesive energies of 22 transition metals missed by 0.4 eV per atom on average, and a compound carries its elements' errors in proportion.", "A label such as F1 counts that element's sites, in the structure's order.", "The formation energy is relative to bcc Li, fcc Cu and F₂ molecules.", "In our tests on oxides and fluorides of Cu or Ag that is beyond divalent, the gap in r²SCAN was typically 45 to 65% narrower than HSE06's, which may itself be too wide."], "values": {"formation_energy_eV_per_atom": -2.134, "energy_above_hull_meV_per_atom": 57, "cohesive_energy_eV_per_atom": 3.63, "band_gap_eV": 0.99, "gap_is_direct": false, "least_direct_gap_eV": 1.22, "density_g_per_cm3": 3.8, "volume_Å3_per_atom": 10.68, "magnetic_order": "none", "dimensions_of_bonding": 3, "is_polar": false, "nearest_neighbours_Å": {"Cu–F": 1.76, "Li–F": 1.99}, "neighbours": {"Li": "6 F (2 at 1.99 and 4 at 2.05 Å) [LiF₆ octahedron, angles 76 to 104°]", "Cu": "6 F (4 at 1.76 and 2 at 2.40 Å) [CuF₄ square]", "F1": "1 Cu at 1.76 Å and 2 Li at 2.05 Å", "F2": "2 Cu at 1.76 and 2.40 Å and 1 Li at 1.99 Å"}, "shortest_distances_of_other_pairs_Å": {"Li–Li": 3.24, "Cu–Cu": 3.24, "Li–Cu": 3.43}, "lowest_mixture_of_other_formulas": [{"formula": "Li3CuF6", "space_group": "R3", "share_of_atoms": 0.556, "formation_energy_eV_per_atom": -2.603, "structure_is_from": "our own calculations"}, {"formula": "CuF3", "space_group": "R-3c", "share_of_atoms": 0.444, "formation_energy_eV_per_atom": -1.662, "structure_is_from": "our own calculations"}], "energy_above_that_mixture_meV_per_atom": 51}, "structure": {"cell": {"a": 6.611, "b": 6.051, "c": 3.239, "beta": 98.61}, "sites": [["Li", "2a", 0, 0, 0], ["Cu", "2d", 0, 0.5, 0.5], ["F", "4h", 0, 0.2086, 0.5], ["F", "4i", 0.3038, 0, 0.0669]], "relaxed_in": "r²SCAN", "before_relaxation": {"source": "a calculated one from the Alexandria database", "space_group": "C2/m", "cell": {"a": 6.762, "b": 6.143, "c": 3.324, "beta": 99}, "sites": [["Li", "2a", 0, 0, 0], ["Cu", "2d", 0, 0.5, 0.5], ["F", "4h", 0, 0.2077, 0.5], ["F", "4i", 0.3046, 0, 0.0682]]}}, "notes_on_the_results": {"notes": ["Through its 6 F, Li shares edges with 2 Li, and corners with 8 Cu. Through its 6 F, Cu shares edges with 2 Cu, and corners with 8 Li.", "The crystal lies 57 meV per atom above another structure of this formula, one from the Materials Project in space group P2_1/c. That structure has a formation energy of −2.191 eV per atom and 10.2 Å³ per atom, and is listed with 24 atoms in its primitive cell. On its own mesh of k-points, that structure's gap is 1.8 eV in r²SCAN (a full calculation may find another magnetic order, and a gap that differs by about 1 eV).", "No lower state came from starting with parallel or opposed spins.", "The band gap is indirect, from the zone-boundary point k = (0.5, 0.5, 0) to the zone-boundary point k = (0, 0, 0.5). The least direct gap lies at a point near k = (0.67, 0, 0.09). Here k is in the reciprocal axes of the conventional cell."]}, "run_times": {"relaxation_and_ground_state": ["The learned potential PET-MAD, first guess at the structure, which DFT may not use (6 atoms): 9 s on 4 vCPUs (AMD EPYC).", "r²SCAN single point, 5 runs: from 8 s (6 atoms, 144 k-points, spin-polarised) to 13 s (12 atoms, 96 k-points, spin-polarised, light settings) on 4 vCPUs (Intel Xeon), summing to 51 s.", "r²SCAN relaxation (6 atoms, 300 k-points, 6 steps): 10 s on 4 vCPUs (Intel Xeon).", "r²SCAN single point with band energies (6 atoms, 350 k-points, bands at 531 k-points): 6 s on 16 vCPUs (Intel Xeon).", "r²SCAN single point with band energies, 2 runs (6 atoms, 350 k-points): 11 s (bands at 58 k-points) and 20 s (bands at 15 k-points) on 4 vCPUs (Intel Xeon).", "Together these used 8.3 vCPU-minutes."]}}